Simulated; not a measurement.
{"formula": "HgS", "space_group": "P3_221", "property": "band gap's change with temperature", "method": {"name": "the non-adiabatic theory of Allen, Heine and Cardona, with r²SCAN's electrons and harmonic phonons from displaced atoms in a supercell", "program": "VASP 6.6.1, with our DFT code for the Born charges, the electronic permittivity and the expansion's effect on the gap; UPET 0.3.1 for the learned potentials; phonopy 4.13.0 to test the phonons; and our own scripts for the force constants, the longest polar waves, Fröhlich's estimate and the expansion", "known_error": "In our tests on tetrahedral group IV, III–V and II–VI semiconductors, 12 slopes near 300 K were typically 12% off measurement, mostly too gentle, and 15 zero-point shifts 40% off (most against the values in Miglio et al., arXiv:2011.12765), mostly too large in size, but other crystals may err far more: in LiH the method missed nearly all of the gap's measured fall from 0 to 300 K."}, "notes": ["Each shift, and each change of the cell, is from the static crystal, whose atoms are at rest. A band edge's shift is positive upward in energy. The edges' wave vectors are the ground state's, and a real or warm crystal may order its valleys otherwise. Excitons, spin–orbit coupling and the phonons' anharmonicity are left out.", "The thermal expansion is by the quasi-harmonic approximation to first order, in the learned potential PET-OMAD, on a structure that the potential relaxed and DFT didn't. Its strains are put on the cell that is given, and DFT gives their effect on the gap.", "That expansion may be far off, as the learned potential that gives it has no dispersion, which layers, chains and molecules need.", "The phonons were calculated in one supercell, of 108 atoms and with one wave vector for its electrons, and interpolated to a mesh of 22×22×10, with a correction for longer polar waves.", "A broadening of the levels by 20 meV leaves the polar phonons' part of the slope unsure by about 20%, and usually too steep.", "The interpolation has the atoms' dipoles but not their quadrupoles, which overstates the piezoelectric coupling to sound, and can steepen the gap's fall by a few hundredths of a meV/K.", "With Hg, spin–orbit coupling can change an edge and its shift.", "The vibrations are calculated without rVV10, in the cell that was relaxed with it.", "The real gap of some compounds of Hg widens with warming. If this is such a crystal, even the slope's sign may be wrong. After our tests, and with our DFT code, this method gave PbTe +0.03 meV/K in all and −0.08 at a fixed lattice, against a measured +0.3 to +0.5 (quoted in arXiv:1809.02643).", "Fröhlich's binding, αħω, is what the field of the polar phonons alone would give a carrier at its band edge, and is only for comparison. Its mass is the square of the mean of √m over directions and over the edge's bands, a polar phonon's energy from the edge.", "A band edge's k is in the reciprocal vectors of the cell that is given.", "The remaining notes are on the crystal's structure and ground state.", "The gap in r²SCAN+rVV10 is typically 20 to 30% too narrow, by our tests."], "caution": "Some of these results are doubtful; see the notes after them.", "structure": {"cell": {"a": 4.161, "c": 9.534}, "sites": [["Hg", "3a", 0.2768, 0, "2/3"], ["S", "3b", 0.5076, 0, "1/6"]], "relaxed_in": "r²SCAN+rVV10", "starting_structure": "a measured one from the Crystallography Open Database"}, "values": {"slope_at_300_K_meV_per_K": null, "zero_point_shift_meV": null, "shift_at_300_K_meV": null, "change_from_0_to_300_K_meV": null, "band_gap_at_300_K_in_r²SCAN+rVV10_eV": null, "by_vibrations_at_a_fixed_lattice": {"slope_at_300_K_meV_per_K": -0.82, "zero_point_shift_meV": -113, "shift_at_300_K_meV": -307}, "valence_edge_at_a_fixed_lattice": {"at": "a point near k = (0.09, 0, 0.37)", "slope_at_300_K_meV_per_K": 0.22, "zero_point_shift_meV": 48, "shift_at_300_K_meV": 98}, "conduction_edge_at_a_fixed_lattice": {"at": "Γ", "slope_at_300_K_meV_per_K": -0.6, "zero_point_shift_meV": -66, "shift_at_300_K_meV": -210}, "frohlich_coupling": {"hole": 2.4, "electron": 1.6}, "frohlich_binding_meV": {"hole": 44, "electron": 30}, "frohlich_mass_m_e": {"hole": 1.4, "electron": 0.59}, "mean_electronic_permittivity": 7.6, "mean_static_permittivity": 17.4, "mean_polar_phonon_meV": 19, "mean_phonon_meV": 19, "rms_displacement_along_one_axis_pm": {"S": {"0 K": 5.5, "300 K": 12.4}, "Hg": {"0 K": 4.2, "300 K": 14.0}}}, "measured": ["The measured band gap is about 2.27 eV, an optical gap, at an unstated temperature, taken here to be of the form with space group P3_221 (quoted by Cardona et al., arXiv:0908.2634, 2009).", "A measured gap includes the effects of vibrations and of spin–orbit coupling, which usually narrow it, and an optical one is lower again by the exciton's binding. Where the gap is indirect, a value that isn't said to be direct or indirect may be the lowest direct gap.", "Measured: electronic permittivity 6.3 (α, in the basal plane).", "Measured: electronic permittivity 6.9 (in the basal plane, optical measurement below the gap).", "Measured: static permittivity 20 (cinnabar, at 1 MHz)."], "ground_state": {"method": "r²SCAN+rVV10", "program": "our DFT code", "energy_above_hull_meV_per_atom": 0, "band_gap_eV": 1.64, "band_gap_with_spin_orbit_eV": 1.62, "magnetic_order": "none"}, "notes_on_the_results": {"notes": ["Relaxed again for the vibrations, in the same cell, the atoms move by up to 0.02 Å.", "The expansion changes the volume by +0.27% at 0 K and +2.07% at 300 K, by which temperature it has changed a by +1.05% and c by −0.04%.", "That would move the gap by +8 meV at 0 K and +95 meV at 300 K, with a slope of +0.325 meV/K.", "With that expansion the gap's shifts at 0 and 300 K would be −105 and −212 meV, with a slope of −0.500 meV/K. Those totals are too unsure to be among the values, and the shifts at a fixed lattice aren't those of a real crystal.", "Halving that mesh moves the shifts at 0 and 300 K by 16 and 6 meV, and the slope by 0.09 meV/K.", "In VASP's runs for the vibrations, the gap between the wave vectors of the ground state's edges is 1.62 eV before any shift.", "The modes that slide, turn and bend the chains are therefore rough, and so is the slope, which they feed."]}, "run_times": {"this_property": ["Our DFT code, r²SCAN single point (6 atoms, 144 k-points): 11 s on 4 vCPUs (Intel Xeon).", "Our DFT code, r²SCAN DFPT permittivity and Born charges with their ground state (6 atoms, 144 k-points, 144-point k-mesh for the density and further k-points of its own for the field's response): 35 s on 4 vCPUs (Intel Xeon).", "The learned potential PET-OMAD, relaxation, and quasi-harmonic phonons in supercells (6-atom unit cell): 59 s on 4 vCPUs (Intel Xeon).", "Our DFT code, r²SCAN+rVV10 single point, 4 runs (6 atoms, 300 k-points): 9 to 10 s each on 4 vCPUs (AMD EPYC), summing to 37 s.", "Our DFT code, r²SCAN+rVV10 single point with band energies, 5 runs (6 atoms): from 6 s (72 k-points, bands at 1 k-point) to 9 s (81 k-points, bands at 35 k-points) on 4 vCPUs (AMD EPYC), summing to 41 s."]}}